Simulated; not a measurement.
{"formula": "CuCdCl4·4H2O", "space_group": "P-1", "property": "magnetic ground state among collinear orders", "method": {"name": "r²SCAN+U+rVV10 (U = 3 eV on Cu)", "program": "dft", "known_error": "It can choose the wrong order, or give one to a crystal that really has none, and on three antiferromagnets of divalent Cu in our tests, r²SCAN with a U made the strongest coupling 1.3 to 1.9 times the measured one. Its competing phases and elements may have used one too. Put on one zero, their energies agreed within 0.13 meV per atom in nine of ten, but about one magnetic run in fifty ended in another state."}, "notes": ["The moments are spins alone, and a site's is that within a sphere whose radius is about 0.4 of its atom's shortest bond.", "A label such as Cl2 counts that element's sites, in the structure's order.", "In our tests on ten oxides and oxychlorides of divalent Cu, the gap in r²SCAN with a U missed measured ones by 0.4 eV on average, and was from 1.0 too narrow to 0.4 too wide."], "caution": "Some of these results are doubtful; see the notes after them.", "values": {"magnetic_order": "ferromagnetic", "kind_of_order_is_decided_in_this_method": false, "net_moment_μB_per_formula_unit": 1.0, "magnetisation_T": 0.053, "site_moments_μB": {"Cu": 0.7, "Cl2": 0.07}, "list_of_orders": [{"order": "spins opposed in none of the Cu–Cu pairs at 3.85 Å, all at 6.96 Å and all at 8.57 Å", "energy_meV_per_magnetic_atom": -0.2}, {"order": "spins opposed in none of the Cu–Cu pairs at 3.85 Å, none at 6.96 Å and all at 8.57 Å", "energy_meV_per_magnetic_atom": -0.1}, {"order": "spins opposed in none of the Cu–Cu pairs at 3.85 Å, all at 6.96 Å and none at 8.57 Å", "energy_meV_per_magnetic_atom": -0.1}, {"order": "parallel spins", "energy_meV_per_magnetic_atom": 0}, {"order": "spins opposed in all of the Cu–Cu pairs at 3.85 Å, all at 6.96 Å and none at 8.57 Å", "energy_meV_per_magnetic_atom": 0.6}]}, "structure": {"cell": {"a": 3.854, "b": 6.957, "c": 8.572, "alpha": 88.07, "beta": 83.41, "gamma": 74.74}, "sites": [["Cu", "1a", 0, 0, 0], ["Cd", "1f", 0.5, 0, 0.5], ["O", "2i", 0.1294, 0.7186, 0.9548], ["O", "2i", 0.2676, 0.4943, 0.2092], ["H", "2i", 0.1091, 0.4101, 0.245], ["H", "2i", 0.1539, 0.64, 0.0538], ["H", "2i", 0.3546, 0.6635, 0.8853], ["H", "2i", 0.278, 0.5692, 0.302], ["Cl", "2i", 0.1276, 0.7371, 0.5304], ["Cl", "2i", 0.4378, 0.0601, 0.8066]], "relaxed_in": "r²SCAN+U+rVV10 (U = 3 eV on Cu)", "starting_structure": "a measured one from the Crystallography Open Database"}, "ground_state": {"method": "r²SCAN+U+rVV10", "program": "dft", "energy_above_hull_meV_per_atom": 0}, "notes_on_the_results": {"notes": ["By their coarse meshes of k-points, the list's energies can be several meV off.", "The lowest orders that were compared lie within 1 meV per magnetic atom of each other, so in this method the crystal would order only below about 10 K, if at all, unless other pairs of spins couple more strongly.", "The magnetic order is undecided, since the lowest states are too close to rank with confidence. One of them has opposed spins and no net moment, and the values are for another.", "No state is clearly lower than this one, of those found from nine collinear starts. The list's distances and energies, per Cu, are from rougher runs with fewer k-points, on the structure relaxed from parallel spins. With the full k-points, and relaxed only where that promised a gain, the best other state lies 0.2 meV per Cu lower. That is so slight that parallel spins are shown by convention. The gap depends on the order: in r²SCAN+U+rVV10 and on the same k-points, another state, with opposed spins and no net moment, has a gap that is 0.07 eV wider. The list leaves out further states, from +0.6 up.", "The electrons with a U may settle in several states, and this is the lowest that a search found in this cell."]}}